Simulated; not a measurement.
{"material": "amorphous Ge₂₆Si₁₈Se₃₇Te₁₉", "nominal_atomic_percent": {"Ge": 26.0, "Se": 37.0, "Si": 18.0, "Te": 19.0}, "how_its_cells_were_made": "A learned potential (a NEP) cooled 6 melts of about 100 atoms (starting temperature 1200 K) at 0.7 K/ps, under 0.3 GPa, and another, PET-MAD, annealed them. VASP, in r²SCAN+rVV10 without spin, then relaxed each glass's atoms and volume at 0 K. The melts were cooled under a load, which was chosen to bring six trial glasses near their measured densities. So fast a quench leaves more disorder than a real glass has, and the composition may really crystallise or unmix.", "cell": "Number 4 of 6. One cell's values scatter about the glass's.", "atoms_in_the_cell": {"Ge": 26, "Se": 37, "Si": 18, "Te": 19}, "structure": {"method": "A learned potential's quench, last relaxed in r²SCAN+rVV10 by our DFT code.", "cubic_cell_side_angstrom": 14.343, "positions_angstrom": {"Ge": [[6.3, 13.17, 1.1], [2.02, 12.37, 8.94], [0.67, 4.16, 11.4], [4.53, 3.28, 4.7], [12.77, 11.79, 10.14], [11.59, 1.14, 12.31], [5.35, 7.24, 5.09], [1.19, 13.51, 4.86], [5.67, 6.42, 14.06], [5.9, 4.29, 11.07], [12.46, 2.81, 9.35], [7.07, 14.05, 5.63], [13.16, 6.04, 6.94], [10.33, 2.09, 6.73], [8.07, 1.97, 5.62], [4.72, 14.32, 5.01], [2.67, 5.6, 10.74], [3.81, 12.68, 1.82], [8.97, 1.23, 12.8], [5.39, 1.23, 8.19], [3.38, 0.46, 11.23], [0.43, 9.51, 7.4], [12.25, 0.17, 0.17], [7.88, 1.06, 9.52], [7.59, 6.0, 5.08], [1.14, 13.48, 12.56]], "Se": [[8.34, 1.81, 1.53], [10.54, 10.67, 8.27], [3.17, 6.44, 13.2], [4.24, 9.52, 11.6], [11.75, 7.84, 5.89], [5.56, 3.83, 13.63], [2.3, 11.01, 0.85], [5.07, 7.29, 9.09], [7.57, 10.07, 10.29], [11.52, 6.08, 1.4], [0.71, 6.92, 1.23], [12.21, 1.16, 5.54], [7.3, 11.52, 2.69], [7.2, 6.92, 12.12], [11.05, 11.54, 11.96], [8.16, 13.67, 11.34], [4.35, 2.5, 10.02], [5.16, 1.37, 3.17], [13.63, 12.53, 14.17], [6.37, 11.49, 13.59], [10.82, 7.9, 10.6], [13.06, 8.6, 13.33], [8.61, 7.49, 7.74], [10.46, 13.18, 1.03], [10.47, 3.83, 3.74], [2.89, 10.14, 7.93], [13.97, 12.19, 3.45], [10.17, 12.11, 5.04], [11.95, 9.71, 2.52], [9.65, 8.94, 14.14], [5.72, 9.4, 6.11], [2.09, 0.09, 1.77], [4.75, 12.89, 10.27], [1.37, 7.55, 10.05], [1.87, 2.72, 13.06], [2.97, 4.13, 1.92], [4.91, 0.54, 13.21]], "Si": [[13.36, 6.42, 2.7], [6.09, 8.39, 10.84], [7.97, 9.05, 6.09], [5.97, 13.19, 12.16], [1.69, 6.47, 4.66], [11.61, 8.3, 0.74], [3.29, 4.26, 13.96], [8.96, 11.1, 6.68], [8.41, 13.05, 3.9], [9.33, 9.02, 9.27], [11.34, 1.69, 3.5], [3.3, 8.65, 9.68], [0.8, 12.57, 1.58], [9.64, 0.26, 2.58], [2.54, 6.33, 2.5], [8.32, 3.04, 3.45], [11.1, 9.34, 12.39], [12.91, 8.27, 4.01]], "Te": [[10.95, 4.54, 7.75], [13.51, 0.05, 10.79], [14.08, 4.75, 4.55], [7.13, 12.51, 7.68], [6.65, 4.78, 2.9], [0.74, 3.38, 8.9], [0.96, 11.14, 11.16], [4.38, 8.01, 2.69], [0.97, 8.99, 4.63], [10.32, 0.35, 8.64], [3.55, 12.02, 4.49], [3.1, 1.38, 6.5], [8.57, 8.15, 3.85], [14.28, 12.18, 7.05], [3.3, 6.03, 6.47], [12.35, 3.74, 12.05], [6.45, 3.48, 6.96], [13.26, 1.84, 1.89], [8.51, 3.31, 11.05]]}}, "density": {"method": "The volume that VASP's r²SCAN+rVV10 gave after the learned potential's quench.", "known_error": "It was about 4% under the measured density in 32 chalcogenide glasses and films.", "g_per_cm3": 4.36}, "thermal_conductivity": {"method": "Calculated by the harmonic theory of Allen and Feldman, in r²SCAN+rVV10 without spin, by our plane-wave PAW DFT code. That relaxed the cell's atoms again at its volume, to 0.003 eV/Å, and found its force constants by perturbation theory, at 300 eV and Γ. They were interpolated to 4×4×4 wavevectors, with the long-ranged forces of the Born charges. A mode's diffusivity sums its couplings to the others by the heat flux, and we gave that sum's delta function a Gaussian's standard deviation of 0.43 meV, which is four spacings of the lower half of the modes. The modes have Bose–Einstein statistics, and the structure is frozen at every temperature. Anharmonicity, the long free paths of sound waves, any electrons' heat and a film's interfaces are left out.", "known_error": "It usually reads low, and it failed its check on changes. For about 35 chalcogenide glasses and films at room temperature, it gave a median of about 0.75 of the measured value, and 0.6 to 1.15 for eight in ten. Most bulk selenides read about 0.7, as did Ge₂Sb₂Te₅, the best-measured film, while one laboratory's films and two Te-rich glasses mostly read high. It followed the changes among bulk Ge–Ga–Se glasses, but among like tellurides it did worse than assuming none. Other temperatures are unchecked, and many such glasses soften or crystallise below 600 K.", "at_300_k_w_per_m_k": 0.149, "along_x_y_and_z_at_300_k_w_per_m_k": [0.157, 0.115, 0.173], "by_temperature_w_per_m_k": {"100 K": 0.133, "150 K": 0.141, "200 K": 0.145, "250 K": 0.147, "300 K": 0.149, "400 K": 0.15, "500 K": 0.15, "600 K": 0.151}}, "dielectric_response": {"method": "Perturbation theory in r²SCAN+rVV10 by our DFT code, on one shifted k-point, with the ions' part from the harmonic modes at Γ. One soft mode can dominate that part in a cell.", "known_error": "These weren't checked against measurements, and defect levels in a quenched cell's gap can inflate them. In 99 chalcogenide cells the electronic constant was a median 6% above that of a method in VASP, and the static one 9%. In this cell, the program warned that the k-points may be too few for this response.", "electronic_dielectric_constant": 8.94, "static_dielectric_constant": 13.4, "mean_born_charges_e": {"Ge": 1.81, "Se": -1.6, "Si": 2.09, "Te": -1.35}}, "run_times": ["r²SCAN+rVV10 relaxation, perturbation theory with a field and Allen–Feldman sums in our DFT code (100 atoms): 720 s on 16 vCPUs (AMD EPYC)."]}